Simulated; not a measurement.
{"formula": "MgAgGa2", "space_group": "P4/mmm", "property": "plasma frequency and Fermi velocity", "method": {"name": "r²SCAN", "program": "The DFT code and BoltzTraP2 26.3.1", "known_error": "In our tests on 28 metals, its plasma frequencies missed the measured ones by 13% in the median and were mostly too high, most of all in the magnets Fe and FeSn, at 1.7 and 2.6 times the measured."}, "notes": ["BoltzTraP2 interpolated the bands from 1716 irreducible k-points. The sums over the Fermi surface are at 300 K, without spin–orbit coupling. The plasma frequency is Drude's, unscreened. All electrons are taken to have one mean free path λ, which isn't calculated. Correlations that make electrons heavier are left out."], "structure": {"cell": {"a": 4.063, "c": 4.231}, "sites": [["Mg", "1a", 0, 0, 0], ["Ag", "1c", 0.5, 0.5, 0], ["Ga", "2e", 0, 0.5, 0.5]], "relaxed_in": "r²SCAN", "starting_structure": "a calculated one from the Alexandria database"}, "values": {"plasma_frequency_eV": 9.37, "rms_fermi_velocity_1e5_m_per_s": 13.9, "resistivity_times_mean_free_path_1e-16_ohm_m2": 7.99, "lowest_plasma_frequency_eV": 8.44, "highest_plasma_frequency_eV": 9.8, "resistivity_times_mean_free_path_along_best_axis_1e-16_ohm_m2": 7.36, "resistivity_times_mean_free_path_along_worst_axis_1e-16_ohm_m2": 9.64}, "ground_state": {"method": "r²SCAN", "program": "dft", "energy_above_hull_meV_per_atom": 62, "magnetic_order": "none"}, "notes_on_the_results": {"notes": ["The plasma frequency is 9.80 eV in the ab plane and 8.44 along c, with a root mean square of 9.37. On their own k-mesh, these sums have 0.30 states per eV and atom at the Fermi level.", "The resistivity times λ is 7.36 × 10⁻¹⁶ Ω m² in the ab plane and 9.64 along c, with a harmonic mean of 7.99."]}, "run_times": {"this_property": ["r²SCAN single point with band energies, 6 runs (4 atoms, 588 k-points): from 7 s (bands at 112 k-points) to 14 s (bands at 648 k-points) on 4 vCPUs (AMD EPYC), summing to 58 s.", "r²SCAN single point with band energies (4 atoms, 588 k-points, bands at 1,716 k-points): 10 s on 16 vCPUs (AMD EPYC).", "BoltzTraP2, band interpolation and Boltzmann transport, 4 runs (4 atoms, 5 bands): from 13 s (112 irreducible k-points) to 31 s (1,716 irreducible k-points) on 4 vCPUs (AMD EPYC), summing to 73 s.", "Together these used 11 vCPU-minutes."]}}